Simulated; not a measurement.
{"material": "amorphous SiO₂/largely crystalline HfO₂ with an oxide layer of 50% P and 50% W", "family": "dipole layers between amorphous silica and largely crystalline hafnia", "design": {"dopant": "W", "codopant": "P", "share": 50}, "added_cations_1e14_per_cm2": {"P": 3.63, "W": 3.63}, "method": "Learned potentials made this structure. NEP89 quenched the two films, and PET-MAD relaxed them, and then, with every mass set to 25 u, melted the middle of the stack at 5000 K, held it at 3200 K for 4.5 ps, cooled it to 1400 K in 9 ps and then to 100 K, and relaxed it. r²SCAN at 500 eV (PAW, Γ point, dipole correction) then relaxed it for up to 12 steps, towards 0.12 eV/Å. Atoms tagged 0 stayed where the potentials put them, and those tagged 2 moved as one body. The undoped stacks' and crystalline oxides' values were calculated beforehand in the DFT code, with the same PAW files. A threshold shift is the vacuum step of a blank, which is the same stack with a layer of HfO₂, less this stack's. In trials with P alone, no chain of bonds joined the silica to the hafnia in 3 of 16 cells. The shift of such a cell is that of two separate faces with the oxide between them, and not of a bonded gate stack.", "check_against_measurements": "This method missed its check: for six elements, differences between mean shifts were 0.32 V off, where 0.25 was allowed and predicting no change gives 0.44. That supports a large change's direction, and not its size. The other quantities are unchecked. No measured shift was compared for P. No measured shift was compared for W.", "limits": "There is no silicon channel, gate metal or fixed charge, and the layer was put at the interface by hand. The potentials have no explicit long-range electrostatics. PET-MAD's energies favour large dipoles more than r²SCAN's do, so it probably exaggerates differences between layers. The slab's free faces can set its gap. The melt's height is fixed by an assumed volume for each oxide, which the added thickness mostly repeats.", "note": "This is one small glass. Its step scatters from glass to glass by 0.6 to 1.2 V, depending on the layer, so only the mean of many is a prediction. A state's shares are as the DFT code divides it among the atoms, and another division would give other shares.", "zero_of_the_shifts": "The blank only adds HfO₂ to HfO₂, which should shift nothing, yet its vacuum step lies 0.26 ± 0.05 V from that of the stack with no layer, for an unknown cause. So the zero of these shifts is unsure by about that much, and those from the blank were mostly more negative than the measured ones.", "threshold_shift_of_all_cells_V": {"mean": -0.335, "standard_error": 0.097, "cells": 124, "mean_from_the_stack_with_no_layer": -0.058}, "r2SCAN": {"vacuum_step_hafnia_less_silica_eV": -1.187, "slab_gap_eV": 2.75, "highest_filled_state_shares": {"O": 0.95, "Si": 0.0, "Hf": 0.01, "P": 0.04, "W": 0.0}, "lowest_empty_state_shares": {"O": 0.42, "Si": 0.01, "Hf": 0.01, "P": 0.0, "W": 0.56}, "threshold_shift_V": -0.333, "largest_force_left_eV_per_angstrom": 0.104, "dopants": {"P": {"effective_coordination_number": 3.94, "oxygen_bond_angstrom": 1.543, "share_of_its_oxygens_on_Si": 0.12, "share_of_its_oxygens_on_Hf": 0.75}, "W": {"effective_coordination_number": 4.01, "oxygen_bond_angstrom": 1.802, "share_of_its_oxygens_on_Si": 0.25, "share_of_its_oxygens_on_Hf": 0.38}}, "Si_O_Si_bridges": 45, "oxygens_on_one_Si": 6, "O_O_bonds": 0}, "structure_from_the_learned_potentials": {"cell_angstrom": [10.5, 10.5, 31.0], "elements": "O Si O Si O O O Si O O Si Si O O Si Si O Si O Si O O O O O O Si O O Si Si O Si O O O O O O O O O Si O Si Si Si Si O O O O O O O O Si Si O O O O Si Si O O Si O O O O Si O O Hf O Hf O O O O O O O Hf Hf O Hf O O O O O O O O O O O Hf O Hf O O O Hf Hf O Hf O Hf O O O O Hf O O O O O Hf Hf Hf O Hf O Hf O O O O O Hf Hf O Hf Hf Hf O Hf O Hf O O O O O P O O O O O O P O O O O O P W O O O O O P O W W O W", "tags": "100110101110011100010110001110011100100000011001011110001000101100111110121121111111111222122111222222212111222122212121222111112221211222211122111111111111111111111111111111", "positions_angstrom": [[7.38, 3.198, 11.884], [8.084, 5.656, 6.78], [2.458, 1.23, 7.976], [0.885, 1.569, 12.118], [4.028, 6.195, 10.118], [4.621, 7.228, 5.685], [2.553, 3.076, 9.989], [8.967, 0.831, 7.364], [6.234, 5.009, 10.559], [5.993, 7.707, 10.475], [2.995, 3.382, 11.511], [7.81, 8.662, 6.982], [7.625, 8.585, 8.615], [8.66, 6.432, 11.035], [1.741, 6.239, 12.23], [6.508, 9.046, 9.718], [8.011, 5.58, 8.408], [2.859, 3.557, 5.947], [8.404, 7.239, 6.453], [9.109, 6.41, 12.596], [5.014, 1.647, 7.423], [8.496, 7.62, 13.522], [8.312, 1.288, 17.818], [6.356, 9.006, 6.35], [0.539, 3.223, 8.145], [4.599, 8.04, 8.148], [6.041, 3.446, 10.976], [2.298, 4.768, 11.918], [8.552, 3.719, 16.615], [5.016, 5.669, 6.099], [3.93, 6.607, 8.575], [7.026, 9.865, 11.017], [1.24, 7.386, 9.413], [4.771, 7.739, 14.531], [9.648, 1.973, 6.416], [4.716, 5.544, 7.677], [10.214, 2.73, 12.172], [10.43, 6.488, 9.132], [6.643, 5.344, 6.015], [5.637, 10.237, 8.938], [2.336, 6.854, 8.332], [2.965, 3.714, 7.558], [6.07, 1.26, 8.57], [9.237, 4.084, 10.167], [5.38, 6.312, 10.993], [10.417, 3.417, 6.626], [4.815, 8.59, 6.619], [9.704, 0.229, 14.13], [9.85, 0.458, 8.659], [9.616, 9.524, 10.925], [8.633, 1.387, 10.757], [2.329, 2.21, 12.395], [1.739, 7.207, 10.941], [3.967, 4.629, 5.352], [7.546, 1.38, 7.922], [0.984, 8.976, 9.224], [8.417, 10.453, 11.497], [3.644, 0.997, 6.834], [3.87, 9.921, 6.404], [9.304, 4.615, 6.395], [4.599, 3.343, 11.726], [1.226, 3.705, 5.643], [9.09, 5.647, 9.654], [8.87, 2.918, 11.254], [8.76, 9.914, 6.576], [3.258, 1.998, 5.587], [0.132, 10.197, 9.834], [5.02, 6.188, 12.568], [5.99, 2.371, 9.759], [0.456, 0.62, 16.93], [0.981, 0.804, 10.678], [2.073, 2.758, 8.511], [8.236, 2.629, 21.76], [3.281, 9.111, 23.826], [6.829, 6.234, 21.581], [9.736, 7.01, 19.756], [1.529, 7.997, 24.112], [1.582, 7.679, 21.935], [7.228, 10.022, 20.64], [1.964, 1.974, 15.034], [5.023, 8.072, 17.228], [6.778, 7.42, 19.993], [5.025, 2.568, 21.956], [5.01, 5.304, 21.415], [3.317, 1.28, 21.558], [3.177, 6.461, 21.314], [3.267, 3.361, 16.951], [10.28, 0.084, 25.214], [8.528, 4.181, 25.64], [5.027, 4.181, 25.648], [3.625, 7.921, 19.752], [8.531, 1.375, 25.589], [1.531, 9.435, 25.638], [5.052, 7.715, 21.987], [2.721, 6.824, 13.393], [1.236, 5.195, 21.439], [10.278, 9.111, 23.825], [8.528, 9.433, 25.64], [5.028, 6.624, 25.591], [3.28, 5.331, 25.216], [10.276, 1.334, 23.63], [3.281, 0.08, 25.217], [1.526, 6.625, 25.583], [8.503, 7.74, 21.936], [1.525, 1.377, 25.587], [3.382, 9.048, 18.027], [10.371, 6.646, 21.561], [6.12, 2.029, 19.653], [6.779, 0.082, 25.217], [3.282, 3.861, 23.826], [8.527, 2.746, 24.114], [1.406, 9.612, 18.756], [6.775, 3.862, 23.827], [3.281, 1.334, 23.634], [5.03, 9.432, 25.644], [1.471, 3.532, 20.292], [6.774, 6.585, 23.635], [3.079, 0.477, 17.109], [6.776, 9.113, 23.824], [1.738, 2.594, 21.977], [10.279, 6.583, 23.63], [8.528, 7.997, 24.114], [6.778, 5.33, 25.218], [6.23, 0.996, 17.875], [3.041, 4.911, 19.915], [5.124, 4.284, 16.422], [5.279, 4.758, 18.272], [5.412, 8.929, 20.397], [1.532, 4.183, 25.64], [3.28, 6.584, 23.633], [5.032, 1.375, 25.593], [10.04, 9.896, 20.362], [8.53, 6.622, 25.584], [4.88, 3.857, 19.974], [8.55, 8.566, 19.746], [10.28, 3.859, 23.825], [5.029, 7.994, 24.116], [1.531, 2.745, 24.113], [10.28, 5.331, 25.214], [4.761, 10.231, 18.888], [6.589, 1.229, 21.476], [8.749, 5.118, 21.907], [5.028, 2.744, 24.117], [6.778, 1.336, 23.633], [9.753, 3.731, 20.052], [0.212, 6.233, 12.733], [9.566, 8.703, 17.816], [0.555, 2.992, 17.344], [0.878, 0.008, 19.962], [7.198, 4.416, 20.302], [0.538, 0.479, 13.271], [8.427, 5.255, 13.559], [7.247, 8.005, 15.925], [1.853, 8.364, 16.653], [0.766, 1.472, 19.567], [4.2, 6.542, 13.915], [6.702, 5.357, 15.665], [8.468, 0.054, 13.119], [1.984, 10.347, 21.021], [7.095, 9.196, 18.152], [9.34, 1.538, 15.08], [8.534, 3.921, 20.924], [9.407, 2.275, 16.775], [5.997, 10.183, 16.26], [10.029, 9.47, 15.148], [5.803, 2.445, 16.678], [9.405, 6.297, 15.998], [4.149, 5.255, 14.773], [6.324, 8.803, 16.838], [3.298, 2.445, 19.897], [2.155, 1.987, 16.709], [0.347, 9.32, 16.82], [4.917, 10.491, 21.632], [8.013, 6.432, 15.04]]}, "structure_after_r2SCAN": {"cell_angstrom": [10.5, 10.5, 31.0], "elements": "O Si O Si O O O Si O O Si Si O O Si Si O Si O Si O O O O O O Si O O Si Si O Si O O O O O O O O O Si O Si Si Si Si O O O O O O O O Si Si O O O O Si Si O O Si O O O O Si O O Hf O Hf O O O O O O O Hf Hf O Hf O O O O O O O O O O O Hf O Hf O O O Hf Hf O Hf O Hf O O O O Hf O O O O O Hf Hf Hf O Hf O Hf O O O O O Hf Hf O Hf Hf Hf O Hf O Hf O O O O O P O O O O O O P O O O O O P W O O O O O P O W W O W", "tags": "100110101110011100010110001110011100100000011001011110001000101100111110121121111111111222122111222222212111222122212121222111112221211222211122111111111111111111111111111111", "positions_angstrom": [[7.413, 3.248, 11.879], [8.084, 5.656, 6.78], [2.458, 1.23, 7.976], [0.93, 1.624, 12.048], [4.038, 6.188, 10.112], [4.621, 7.228, 5.685], [2.55, 3.143, 9.977], [8.967, 0.831, 7.364], [6.265, 5.029, 10.52], [5.991, 7.732, 10.463], [3.027, 3.434, 11.496], [7.81, 8.662, 6.982], [7.625, 8.585, 8.615], [8.684, 6.471, 11.046], [1.763, 6.281, 12.24], [6.519, 9.064, 9.717], [8.011, 5.58, 8.408], [2.859, 3.557, 5.947], [8.404, 7.239, 6.453], [9.149, 6.577, 12.605], [5.014, 1.647, 7.423], [8.699, 7.944, 13.391], [8.536, 1.979, 17.756], [6.356, 9.006, 6.35], [0.539, 3.223, 8.145], [4.599, 8.04, 8.148], [6.074, 3.47, 10.96], [2.344, 4.808, 11.968], [8.552, 4.125, 16.062], [5.016, 5.669, 6.099], [3.93, 6.607, 8.575], [7.048, 9.887, 11.007], [1.236, 7.387, 9.404], [4.888, 7.978, 14.316], [9.648, 1.973, 6.416], [4.716, 5.544, 7.677], [10.26, 2.786, 12.103], [10.43, 6.488, 9.132], [6.643, 5.344, 6.015], [5.637, 10.237, 8.938], [2.336, 6.854, 8.332], [2.965, 3.714, 7.558], [6.07, 1.26, 8.57], [9.238, 4.114, 10.14], [5.404, 6.325, 10.959], [10.417, 3.417, 6.626], [4.815, 8.59, 6.619], [9.728, 0.41, 14.076], [9.85, 0.458, 8.659], [9.636, 9.565, 10.932], [8.643, 1.424, 10.735], [2.38, 2.226, 12.336], [1.733, 7.208, 10.925], [3.967, 4.629, 5.352], [7.546, 1.38, 7.922], [0.984, 8.976, 9.224], [8.429, 10.496, 11.485], [3.644, 0.997, 6.834], [3.87, 9.921, 6.404], [9.304, 4.615, 6.395], [4.63, 3.392, 11.702], [1.226, 3.705, 5.643], [9.084, 5.678, 9.659], [8.889, 2.952, 11.224], [8.76, 9.914, 6.576], [3.258, 1.998, 5.587], [0.147, 10.207, 9.824], [5.057, 6.223, 12.532], [6.013, 2.37, 9.764], [0.65, 1.178, 16.672], [1.008, 0.834, 10.625], [2.073, 2.758, 8.511], [8.452, 3.445, 21.785], [3.502, 9.932, 23.852], [7.068, 7.04, 21.614], [9.941, 7.81, 19.803], [1.75, 8.818, 24.138], [1.811, 8.501, 21.957], [7.404, 10.852, 20.538], [2.395, 2.646, 14.922], [5.182, 8.851, 17.096], [6.992, 8.232, 20.034], [5.252, 3.358, 21.986], [5.254, 6.116, 21.446], [3.518, 2.062, 21.592], [3.401, 7.26, 21.346], [3.322, 3.995, 17.09], [10.5, 0.905, 25.24], [8.749, 5.003, 25.666], [5.248, 5.002, 25.674], [3.844, 8.676, 19.761], [8.752, 2.197, 25.615], [1.752, 10.257, 25.664], [5.26, 8.522, 22.02], [2.773, 6.976, 13.319], [1.466, 6.013, 21.455], [10.499, 9.933, 23.851], [8.749, 10.255, 25.666], [5.25, 7.445, 25.617], [3.501, 6.152, 25.242], [10.497, 2.155, 23.656], [3.502, 0.902, 25.243], [1.747, 7.447, 25.609], [8.724, 8.568, 21.966], [1.746, 2.198, 25.613], [3.58, 9.763, 17.999], [10.604, 7.459, 21.598], [6.348, 2.812, 19.679], [7.0, 0.903, 25.243], [3.502, 4.683, 23.852], [8.748, 3.567, 24.14], [1.59, 10.358, 18.69], [6.996, 4.684, 23.853], [3.502, 2.156, 23.66], [5.25, 10.254, 25.67], [1.715, 4.337, 20.314], [6.995, 7.406, 23.661], [3.248, 1.122, 17.045], [6.998, 9.934, 23.85], [1.93, 3.384, 21.986], [10.5, 7.405, 23.656], [8.749, 8.818, 24.14], [6.998, 6.152, 25.244], [6.473, 1.658, 17.956], [3.276, 5.699, 19.972], [5.204, 4.843, 16.494], [5.42, 5.457, 18.292], [5.596, 9.71, 20.428], [1.753, 5.005, 25.666], [3.501, 7.406, 23.659], [5.253, 2.196, 25.619], [10.215, 10.819, 20.231], [8.751, 7.444, 25.61], [5.11, 4.632, 20.032], [8.755, 9.364, 19.727], [10.501, 4.681, 23.851], [5.25, 8.816, 24.141], [1.752, 3.567, 24.139], [10.501, 6.153, 25.239], [4.958, 10.954, 18.872], [6.809, 2.028, 21.491], [8.978, 5.926, 21.946], [5.249, 3.566, 24.143], [6.998, 2.158, 23.659], [10.0, 4.532, 20.101], [0.234, 6.236, 12.759], [9.764, 9.383, 17.844], [0.586, 3.593, 16.898], [1.089, 0.848, 19.826], [7.446, 5.232, 20.312], [0.588, 0.589, 13.243], [8.319, 5.629, 13.657], [7.365, 8.709, 15.776], [2.064, 8.932, 16.694], [1.079, 2.296, 19.327], [4.266, 6.747, 13.823], [6.724, 6.033, 15.776], [8.486, 0.164, 13.096], [2.159, 11.204, 20.926], [7.294, 9.866, 18.067], [9.336, 1.769, 14.907], [8.77, 4.733, 20.953], [9.486, 2.781, 16.451], [6.253, 10.948, 16.211], [10.127, 9.753, 15.176], [5.935, 3.063, 16.77], [9.391, 6.843, 16.004], [4.205, 5.547, 14.784], [6.518, 9.543, 16.737], [3.536, 3.231, 19.968], [2.295, 2.613, 16.606], [0.547, 9.881, 16.789], [5.132, 11.292, 21.636], [8.025, 7.005, 15.016]]}, "run_times": ["melt and quench of 2 cells with the learned potential PET-MAD, 64 runs (174 atoms): 2,220 to 6,675 s each on 4 vCPUs (AMD EPYC, Intel Xeon).", "r²SCAN relaxation, 128 runs (174 atoms): 137 to 687 s each on 16 vCPUs (AMD EPYC, Intel Xeon).", "HSE06 single point, 4 runs (174 atoms): 412 to 804 s each on 16 vCPUs (AMD EPYC, Intel Xeon)."]}